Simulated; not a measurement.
{"formula": "MgB2S4", "space_group": "P2_1/c", "property": "relaxed structure and formation energy", "method": {"name": "r²SCAN", "program": "dft", "known_error": "On compounds other than oxides and halides in our tests, it missed measured formation enthalpies by 0.06 eV per atom and volumes by 1.6% on average. Its competing phases and elements may have used any of our builds. Put on one zero, their energies agreed within 0.13 meV per atom in nine of ten, but about one magnetic run in fifty ended in another state."}, "notes": ["The hull is built from a list of measured and predicted phases of these elements, in the same method. Most of those were relaxed by a learned potential and then loosely by DFT, which in a few left the potential's cell as it was.", "A label such as B1 counts that element's sites, in the structure's order.", "The gap in r²SCAN is typically 20 to 30% too narrow, by our tests."], "caution": "Some of these results are doubtful; see the notes after them.", "values": {"formation_energy_eV_per_atom": -0.775, "energy_above_hull_meV_per_atom": 61, "cohesive_energy_eV_per_atom": 4.48, "band_gap_eV": 3.37, "gap_is_direct": false, "least_direct_gap_eV": 3.4, "density_g_per_cm3": 2.32, "volume_Å3_per_atom": 17.83, "magnetic_order": "none", "dimensions_of_bonding": 3, "is_polar": false, "nearest_neighbours_Å": {"B–S": 1.91, "Mg–S": 2.47}, "neighbours": {"Mg": "6 S at 2.47 to 2.84 Å", "B1 and B2": "4 S at 1.91 to 1.95 Å", "S1 and S3": "2 B at 1.93 to 1.95 Å (107° apart) and 2 Mg at 2.54 to 2.84 Å", "S2 and S4": "2 B at 1.91 to 1.93 Å (87 to 103° apart) and 1 Mg at 2.47 to 2.53 Å"}, "shortest_distances_of_other_pairs_Å": {"Mg–B": 3.15}, "lowest_mixture_of_other_formulas": [{"formula": "B2S3", "space_group": "Cm", "share_of_atoms": 0.714, "formation_energy_eV_per_atom": -0.5, "structure_is_from": "our own calculations"}, {"formula": "MgS", "space_group": "Fm-3m", "share_of_atoms": 0.286, "formation_energy_eV_per_atom": -1.677, "structure_is_from": "the Materials Project"}], "energy_above_that_mixture_meV_per_atom": 61}, "structure": {"cell": {"a": 6.071, "b": 14.557, "c": 6.133, "beta": 112.87}, "sites": [["Mg", "4e", 0.051, 0.1564, 0.2606], ["B", "4e", 0.45, 0.7275, 0.8793], ["B", "4e", 0.423, 0.0782, 0.888], ["S", "4e", 0.2448, 0.7413, 0.054], ["S", "4e", 0.266, 0.5341, 0.4045], ["S", "4e", 0.2954, 0.1833, 0.9978], ["S", "4e", 0.5769, 0.6058, 0.9168]], "relaxed_in": "r²SCAN", "before_relaxation": {"source": "a guess, made by putting other elements into another crystal's structure, and relaxing or resizing it with learned potentials", "space_group": "P2_1/c", "cell": {"a": 6.126, "b": 13.995, "c": 5.984, "beta": 112.85}, "sites": [["Mg", "4e", 0.1665, 0.1222, 0.205], ["B", "4e", 0.319, 0.7261, 0.8729], ["B", "4e", 0.4982, 0.0774, 0.8773], ["S", "4e", 0.115, 0.7424, 0.0443], ["S", "4e", 0.2404, 0.5057, 0.3909], ["S", "4e", 0.4186, 0.1915, 0.9942], ["S", "4e", 0.4523, 0.5992, 0.9164]]}}, "notes_on_the_results": {"notes": ["DFT reaches this structure both by itself and after a learned potential has taken the relaxation's first steps. No distortion of lower symmetry was looked for, except any that an order of spins or orbitals brings, so the crystal may be unstable against one.", "The crystal's relaxation moved far from the starting structure.", "Through its 6 S, Mg shares edges with 2 Mg and 2 B, and corners with 8 B. Through its 4 S, B1 shares edges with 2 Mg, and corners with 3 Mg and 4 B (B–S–B 103 to 107°). Through its 4 S, B2 shares an edge with 1 B, and corners with 5 Mg and 2 B (B–S–B 103 to 107°).", "The formation energy is relative to hcp Mg, α-rhombohedral B and orthorhombic S₈.", "No moments survive from a start with parallel spins.", "The band gap is indirect, from a point near k = (0.32, 0, −0.3) to a point near k = (0.25, 0, −0.17). At their nearest, the two edges' k-points lie 0.13 Å⁻¹ apart. The least direct gap lies at a point near k = (0.26, 0, −0.21). Here k is in the reciprocal axes of the conventional cell."]}, "run_times": {"relaxation_and_ground_state": ["The learned potential PET-MAD, first guess at the structure, which DFT may not use (28 atoms): 20 s on 4 vCPUs (AMD EPYC).", "r²SCAN single point, 3 runs (28 atoms): from 10 s to 14 s (both of those: 20 k-points, spin-polarised) on 16 vCPUs (AMD EPYC), summing to 35 s.", "r²SCAN relaxation, 2 runs (28 atoms): 11 s (20 k-points, 6 steps) and 15 s (16 k-points, 11 steps) on 16 vCPUs (AMD EPYC).", "r²SCAN single point with band energies, 3 runs (28 atoms, 20 k-points): from 9 s (bands at 32 k-points) to 12 s (bands at 57 k-points) on 16 vCPUs (AMD EPYC), summing to 30 s.", "Together these used 26 vCPU-minutes."]}}